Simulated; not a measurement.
{"title": "Zr dissolved in Ni₃Si", "series": ["Guests in Ni₃Si, on the Ni site", "Guests in Ni₃Si, on the Si site", "Zr in silicides, on a metal's site", "Zr in silicides, on a non-metal's site"], "method": "Plane-wave PAW DFT in our DFT code, in a neutral periodic cell of the ideal crystal, of fixed size, at 0 K, with no zero-point energy or spin–orbit coupling. The learned potential PET-MAD-S 1.6 proposed starting structures, and gives none of the values. r²SCAN relaxed them with quicker settings: a 2×2×2 k-mesh, a smearing of 0.2 eV, coarser grids, larger cores for a host's late metals, and plane waves that fade out around 390 eV. r²SCAN's energies are single points at those structures, on a 7×7×7 mesh (interpolated from a coarser one) with that cutoff at 510 eV and a search for lower electronic and magnetic states, and are extrapolated from a smearing of 0.1 eV to none. PBEsol, RPBE and optB86b-vdW gave single points on the coarse mesh, with spin only where r²SCAN has moments and with those structures stretched to each one's own lattice, and take r²SCAN's correction for the mesh.", "definitions": "A solution energy is that of putting one guest atom in the crystal, and is positive where that costs energy. The guest comes from hexagonal close-packed Zr. A removed host atom goes to a reservoir at either of two limits. Each is where the host meets that pure element (face-centred cubic Ni; diamond-cubic Si) or, if that comes first, where the other element's vacancies cost nothing. Each method has its own limits, which are named as in r²SCAN. These are outer bounds, which ignore antisites, the host's other compounds and any that the guest would form. A relaxation volume is by how much the defect would swell a free crystal, from the cell's pressure. The strain energy is roughly what that swelling would take off the solution energy, and hasn't been taken off. A route's highest saddle includes the making of any vacancy, and so is its activation energy in equilibrium, along its easiest direction. Routes and sites that aren't listed aren't compared, and may be lower.", "known_errors": "These solution energies haven't been checked against measurements. In compounds, activation energies were on average 51% off the measured ones, and 9 of 10 were too high. That misses our mark for the values. In tests, a final mesh 1.6 times as dense moved 9 solution energies by 0.03 eV on average (0.9% of their size, and 0.06 eV at most). Cells of twice the size moved 15 solution energies by 0.05 eV on average (1.4% of their size, and 0.19 eV at most). VASP in our DFT code's place moved 9 solution energies by 0.01 eV on average (0.3% of their size, and 0.03 eV at most).", "host": {"name": "Ni₃Si", "structure": "Cu₃Au type", "space_group": "Pm-3m (221)", "r²SCAN lattice constants, Å": [3.464, 3.464, 3.464], "r²SCAN bulk modulus, GPa": 240, "supercell": "108 sites, at least 10.39 Å from their images", "formation energy, eV per atom": {"r²SCAN": -0.43, "PBEsol": -0.53, "RPBE": -0.43, "optB86b-vdW": -0.45}, "r²SCAN mean Bader charges, e": {"Ni": -0.16, "Si": 0.47}, "r²SCAN chemical potentials, in eV from the pure elements'": {"Ni-rich": {"Ni": 0.0, "Si": -1.74}, "Si-rich": {"Ni": -0.58, "Si": 0.0}}}, "sites": {"on the Ni site": {"solution energy, eV": {"against pure Ni": {"r²SCAN": 1.1, "PBEsol": 1.06, "RPBE": 0.77, "optB86b-vdW": 0.82}, "Ni-rich": {"r²SCAN": 1.1, "PBEsol": 1.06, "RPBE": 0.77, "optB86b-vdW": 0.82}, "Si-rich": {"r²SCAN": 0.52, "PBEsol": 0.36, "RPBE": 0.2, "optB86b-vdW": 0.21}}, "agreement": "r²SCAN, PBEsol, RPBE and optB86b-vdW put its value against pure Ni from 0.77 to 1.10 eV, a spread of 30% of r²SCAN's value.", "in r²SCAN": {"guest's nearest atoms' distances, Å": {"Ni": [2.53, 2.53, 2.53, 2.53, 2.53, 2.53, 2.53, 2.53], "Si": [2.69, 2.69, 2.69, 2.69]}, "guest's Bader charge, e": 1.5, "guest's Bader volume, Å³": 11.2, "guest's moment, μB": 0.0, "relaxation volume, Å³": 13.8, "those distances in the perfect crystal, Å": {"Si": [2.45, 2.45, 2.45, 2.45], "Ni": [2.45, 2.45, 2.45, 2.45, 2.45, 2.45, 2.45, 2.45]}, "guest's distance from the site, Å": 0.0, "largest move of a host atom, Å": 0.24, "strain energy of the fixed cell, eV": 0.13, "atoms around the guest (x y z from it, Å)": "Ni -1.78 0.00 1.80; Ni 0.00 -1.78 -1.80; Ni 0.00 1.78 -1.80; Ni -1.78 0.00 -1.80; Ni 0.00 -1.78 1.80; Ni 1.78 0.00 1.80; Ni 1.78 0.00 -1.80; Ni 0.00 1.78 1.80; Si -1.90 -1.90 0.00; Si -1.90 1.90 0.00; Si 1.90 -1.90 0.00; Si 1.90 1.90 0.00; Ni -3.40 0.00 0.00; Ni 0.00 -3.40 0.00; Ni 0.00 3.40 0.00; Ni 3.40 0.00 0.00; Ni 0.00 0.00 -3.47; Ni 0.00 0.00 3.47"}}, "on the Si site": {"solution energy, eV": {"against pure Si": {"r²SCAN": 0.88, "PBEsol": 0.98, "RPBE": 0.65, "optB86b-vdW": 0.59}, "Ni-rich": {"r²SCAN": -0.86, "PBEsol": -1.14, "RPBE": -1.06, "optB86b-vdW": -1.21}, "Si-rich": {"r²SCAN": 0.88, "PBEsol": 0.98, "RPBE": 0.65, "optB86b-vdW": 0.59}}, "agreement": "r²SCAN, PBEsol, RPBE and optB86b-vdW put its value against pure Si from 0.59 to 0.98 eV, a spread of 44% of r²SCAN's value.", "in r²SCAN": {"guest's nearest atoms' distances, Å": {"Ni": [2.55, 2.55, 2.55, 2.55, 2.55, 2.55, 2.55, 2.55, 2.55, 2.55, 2.55, 2.55]}, "guest's Bader charge, e": 1.53, "guest's Bader volume, Å³": 11.2, "guest's moment, μB": -0.02, "relaxation volume, Å³": 9.8, "those distances in the perfect crystal, Å": {"Ni": [2.45, 2.45, 2.45, 2.45, 2.45, 2.45, 2.45, 2.45, 2.45, 2.45, 2.45, 2.45]}, "guest's distance from the site, Å": 0.0, "largest move of a host atom, Å": 0.1, "strain energy of the fixed cell, eV": 0.06, "atoms around the guest (x y z from it, Å)": "Ni -1.80 1.80 0.00; Ni -1.80 -1.80 0.00; Ni -1.80 0.00 -1.80; Ni -1.80 0.00 1.80; Ni 0.00 1.80 1.80; Ni 0.00 -1.80 -1.80; Ni 0.00 -1.80 1.80; Ni 0.00 1.80 -1.80; Ni 1.80 1.80 0.00; Ni 1.80 0.00 1.80; Ni 1.80 -1.80 0.00; Ni 1.80 0.00 -1.80; Si -3.43 0.00 0.00; Si 0.00 -3.43 0.00; Si 0.00 0.00 3.43; Si 0.00 3.43 0.00; Si 0.00 0.00 -3.43; Si 3.43 0.00 0.00"}}}, "compared": {"Ni-rich": {"lowest of these sites": {"r²SCAN": "Si site", "PBEsol": "Si site", "RPBE": "Si site", "optB86b-vdW": "Si site"}, "each route's highest saddle over the guest on its lowest site, eV": {"by Ni vacancies": {"r²SCAN": 4.2, "PBEsol": 4.57, "RPBE": 3.75, "optB86b-vdW": 4.15}}}, "Si-rich": {"lowest of these sites": {"r²SCAN": "Ni site", "PBEsol": "Ni site", "RPBE": "Ni site", "optB86b-vdW": "Ni site"}, "each route's highest saddle over the guest on its lowest site, eV": {"by Ni vacancies": {"r²SCAN": 1.65, "PBEsol": 1.66, "RPBE": 1.36, "optB86b-vdW": 1.52}}}}, "run_times": ["r²SCAN relaxation of the perfect supercell, in our DFT code (108 atoms): 38 s on 16 vCPUs (AMD EPYC).", "r²SCAN single points at the full cutoff, on the fine mesh with a search for lower electronic states, and on the coarse mesh, in our DFT code, 3 runs (108 atoms): 49 to 80 s each on one H100.", "single points in PBEsol, RPBE, optB86b-vdW, in our DFT code, 3 runs (108 atoms): 14 to 36 s each on one H100.", "relaxations of a reference crystal or molecule in each functional, in our DFT code, 8 runs (1 to 8 atoms): 6 to 20 s each on 8 vCPUs (AMD EPYC).", "a search for single sites' forms with the learned potential PET-MAD-S 1.6, which only proposes structures, 2 runs (108 atoms): 84 s each on 4 vCPUs (AMD EPYC).", "r²SCAN relaxations of one site, in our DFT code, 2 runs (108 atoms): 55 to 80 s each on 8 vCPUs (AMD EPYC 9755)."]}